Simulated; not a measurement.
{"formula": "SrGeSe2", "space_group": "Pmc2_1", "property": "spin–orbit splittings at the band edges", "method": {"name": "r²SCAN with spin–orbit coupling", "program": "dft", "known_error": "In our tests on 11 semiconductors with no atom heavier than tellurium, r²SCAN's split-off energies were typically 5% under the measured ones (in Carrier and Wei, arXiv:cond-mat/0403409), while its gaps are usually too narrow, and its spin splittings have had only one test against measurement (Sakano et al., arXiv:1205.3005)."}, "notes": ["The bands, and so the gap, were made self-consistent with spin–orbit coupling, with no atom moved.", "Coordinates of k are in the reciprocal axes of the conventional cell."], "caution": "The crystal's structure or ground state is in some doubt; see the notes after the results.", "structure": {"cell": {"a": 4.204, "b": 4.282, "c": 11.469}, "sites": [["Sr", "2a", 0, 0.2165, 0], ["Ge", "2b", 0.5, 0.3665, 0.2294], ["Se", "2a", 0, 0.2639, 0.718], ["Se", "2b", 0.5, 0.2851, 0.4377]], "relaxed_in": "r²SCAN+rVV10", "starting_structure": "a calculated one from the Open Quantum Materials Database"}, "values": {"r²SCAN_gap_without_the_coupling_eV": 0.97, "r²SCAN_gap_with_the_coupling_eV": 0.88, "valence_top_at": "near k = (0.07, 0.5, 0)", "conduction_bottom_at": "near k = (0.03, 0.5, 0)", "valence_spin_splitting_meV": 45, "conduction_spin_splitting_meV": 21, "conduction_spin_splitting_coefficient_α_eV_Å": 0.24}, "ground_state": {"method": "r²SCAN+rVV10", "program": "dft", "energy_above_hull_meV_per_atom": 42, "magnetic_order": "none"}, "notes_on_the_results": {"notes": ["Without the coupling, neither edge is a threefold level that lies clear of the other bands, so no split-off energy is given.", "Spins at the valence edge: the band's two branches lie 45 meV apart. The edge lies 0.104 Å⁻¹ from the zone-boundary point k = (0, 0.5, 0), where time reversal makes them meet, and 81 meV higher than the band there. That is more than the splitting, so the edge has been moved by something else, and no linear coefficient describes it. Close to that point the band's branches part by 2αk, with α of 0.35 eV Å across [0 0 1] and next to nothing along it, which doesn't count as the edge's.", "Spins at the conduction edge: the band's two branches lie 21 meV apart. The edge lies 0.047 Å⁻¹ from the zone-boundary point k = (0, 0.5, 0), where time reversal makes them meet, and 12 meV lower than the band there. Near that point they part by 2αk, with a linear coefficient α of 0.24 eV Å along [1 0 0] and next to nothing across it. The spins keep mostly to one axis, along [0 1 0]. Their component along it makes up 100% of their squared length, with each direction of k weighted by its splitting squared. Rashba's pattern makes up 53% of the spins' squared length, with the same weights.", "The remaining notes are on the crystal's structure and ground state.", "At its size, the gap in r²SCAN+rVV10 is typically 20 to 40% too narrow, by our tests, and can be under half the real one."]}, "run_times": {"this_property": ["r²SCAN single point, 2 runs (8 atoms): 10 s (50 k-points) and 25 s (196 k-points) on 4 vCPUs (Intel Xeon 6975P-C).", "r²SCAN single point with band energies, 5 runs (8 atoms, 50 k-points): from 5 s (bands at 6 k-points) to 40 s (bands at 86 k-points) on 4 vCPUs, summing to 71 s.", "r²SCAN+SOC single point with band energies (8 atoms, 50 k-points, with a search for the band edges over many further k-points): 50 s on 16 vCPUs (AMD EPYC).", "Together these used 20 vCPU-minutes."]}}